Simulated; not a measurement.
{"material": "amorphous SiO₂/largely crystalline HfO₂ with an oxide layer of 75% Pa and 25% V", "family": "dipole layers between amorphous silica and largely crystalline hafnia", "design": {"dopant": "V", "codopant": "Pa", "share": 75}, "added_cations_1e14_per_cm2": {"Pa": 5.44, "V": 1.81}, "method": "Learned potentials made this structure. NEP89 quenched the two films, and PET-MAD relaxed them, and then, with every mass set to 25 u, melted the middle of the stack at 5000 K, held it at 3200 K for 4.5 ps, cooled it to 1400 K in 9 ps and then to 100 K, and relaxed it. r²SCAN at 500 eV (PAW, Γ point, dipole correction) then relaxed it for up to 12 steps, towards 0.12 eV/Å. Atoms tagged 0 stayed where the potentials put them, and those tagged 2 moved as one body. The undoped stacks' and crystalline oxides' values were calculated beforehand in the DFT code, with the same PAW files. A threshold shift is the vacuum step of a blank, which is the same stack with a layer of HfO₂, less this stack's.", "check_against_measurements": "This method missed its check: for six elements, differences between mean shifts were 0.32 V off, where 0.25 was allowed and predicting no change gives 0.44. That supports a large change's direction, and not its size. The other quantities are unchecked. No measured shift was compared for Pa. No measured shift was compared for V.", "limits": "There is no silicon channel, gate metal or fixed charge, and the layer was put at the interface by hand. The potentials have no explicit long-range electrostatics. PET-MAD's energies favour large dipoles more than r²SCAN's do, so it probably exaggerates differences between layers. The slab's free faces can set its gap. The melt's height is fixed by an assumed volume for each oxide, which the added thickness mostly repeats.", "note": "This is one small glass. Its step scatters from glass to glass by 0.6 to 1.2 V, depending on the layer, so only the mean of many is a prediction. A state's shares are as the DFT code divides it among the atoms, and another division would give other shares.", "zero_of_the_shifts": "The blank only adds HfO₂ to HfO₂, which should shift nothing, yet its vacuum step lies 0.26 ± 0.05 V from that of the stack with no layer, for an unknown cause. So the zero of these shifts is unsure by about that much, and those from the blank were mostly more negative than the measured ones.", "threshold_shift_of_all_cells_V": {"mean": -0.267, "standard_error": 0.06, "cells": 127, "mean_from_the_stack_with_no_layer": -0.001}, "r2SCAN": {"vacuum_step_hafnia_less_silica_eV": -1.063, "slab_gap_eV": 2.648, "highest_filled_state_shares": {"Si": 0.0, "O": 0.94, "Hf": 0.06, "Pa": 0.0, "V": 0.0}, "lowest_empty_state_shares": {"Si": 0.0, "O": 0.25, "Hf": 0.01, "Pa": 0.09, "V": 0.65}, "threshold_shift_V": -0.465, "largest_force_left_eV_per_angstrom": 0.112, "dopants": {"Pa": {"effective_coordination_number": 6.09, "oxygen_bond_angstrom": 2.205, "share_of_its_oxygens_on_Si": 0.16, "share_of_its_oxygens_on_Hf": 0.71}, "V": {"effective_coordination_number": 3.69, "oxygen_bond_angstrom": 1.702, "share_of_its_oxygens_on_Si": 0.29, "share_of_its_oxygens_on_Hf": 0.29}}, "Si_O_Si_bridges": 43, "oxygens_on_one_Si": 10, "O_O_bonds": 0}, "structure_from_the_learned_potentials": {"cell_angstrom": [10.5, 10.5, 30.0], "elements": "Si O O O O O O O O O Si O Si O O Si Si Si O O O O Si O O O O O Si O O Si O O O Si Si O O O O O O O O Si O Si O O Si Si Si O Si Si Si Si O O Si O O Si O O O Si O O Si O O O Hf Hf Hf O O Hf Hf O O O O Hf O O O Hf O O Hf O O O Hf O O Hf Hf Hf O Hf O O O O Hf O Hf O O O Hf Hf O O O O Hf O Hf O Hf O O O O Hf O O O O O O O Hf O O O O Hf Hf Pa O V O O Pa O O O O O O O Pa Pa O V O O O O O O Pa O Pa O O", "tags": "1011111110001011000010010010010011111100010010001011111110001100110001112112111111112222111212121212212112212222211121222121221212221121112112221111111111111111111111111111", "positions_angstrom": [[3.11, 5.662, 11.813], [1.604, 3.578, 8.705], [9.114, 1.624, 9.612], [0.166, 3.208, 11.02], [8.047, 7.204, 15.588], [8.054, 9.823, 10.108], [4.118, 7.63, 19.097], [4.04, 6.435, 10.738], [5.486, 9.532, 10.555], [5.848, 6.997, 9.068], [1.526, 3.075, 7.172], [8.261, 9.441, 5.44], [9.956, 1.762, 10.978], [1.726, 1.472, 7.106], [4.32, 2.251, 17.108], [1.023, 9.253, 15.288], [8.939, 3.014, 6.087], [4.393, 4.19, 7.114], [9.164, 0.213, 7.564], [5.529, 4.785, 6.055], [3.351, 0.681, 10.856], [5.599, 0.946, 6.269], [9.341, 0.075, 5.946], [3.156, 7.136, 16.348], [7.541, 5.536, 7.625], [2.897, 3.779, 6.508], [1.695, 9.347, 12.281], [0.413, 10.182, 5.684], [8.28, 0.438, 8.884], [4.212, 0.604, 18.918], [4.138, 5.215, 8.346], [7.196, 8.347, 6.073], [10.205, 7.482, 11.772], [8.0, 4.519, 15.564], [2.932, 8.955, 10.078], [2.013, 0.373, 11.82], [2.009, 8.334, 8.927], [5.324, 6.19, 14.632], [1.435, 9.415, 7.924], [3.192, 10.084, 6.036], [8.231, 4.339, 5.383], [6.817, 2.455, 17.098], [5.116, 2.912, 7.81], [6.744, 0.899, 8.599], [8.497, 6.904, 9.745], [7.1, 5.345, 6.065], [7.702, 2.66, 7.11], [7.386, 6.855, 8.569], [6.031, 8.688, 14.727], [7.171, 6.848, 5.385], [1.048, 4.177, 10.103], [4.295, 6.558, 9.152], [1.042, 7.926, 12.641], [9.015, 1.816, 12.278], [4.12, 10.041, 9.908], [4.409, 4.847, 14.482], [6.941, 9.423, 11.269], [1.708, 10.411, 6.668], [7.702, 8.119, 7.602], [9.097, 1.572, 5.295], [1.2, 1.535, 14.595], [0.045, 5.411, 9.925], [4.488, 10.1, 8.265], [6.295, 1.896, 7.407], [0.612, 7.769, 9.437], [0.673, 0.699, 10.951], [5.653, 8.899, 6.09], [4.717, 10.113, 6.656], [10.487, 3.394, 6.598], [2.334, 4.548, 10.969], [10.041, 6.896, 10.247], [3.121, 7.343, 8.3], [4.789, 5.989, 24.705], [1.42, 7.644, 18.998], [2.544, 4.326, 20.394], [6.228, 9.492, 23.178], [10.356, 2.621, 19.299], [3.758, 2.524, 20.648], [6.627, 7.742, 19.235], [3.482, 0.297, 16.861], [5.328, 9.341, 19.391], [7.159, 4.68, 12.862], [10.371, 5.759, 16.54], [9.083, 6.017, 20.797], [2.348, 5.991, 24.654], [0.978, 2.491, 23.173], [10.04, 9.491, 24.705], [5.113, 0.742, 22.887], [6.531, 5.961, 21.068], [8.064, 4.372, 20.64], [6.767, 4.393, 19.072], [10.362, 7.741, 22.89], [1.496, 6.668, 17.236], [5.114, 7.74, 22.891], [5.988, 6.221, 17.318], [10.364, 4.242, 22.889], [8.055, 7.678, 20.618], [2.348, 2.492, 24.646], [0.482, 8.567, 16.678], [8.894, 4.24, 24.282], [6.231, 2.491, 23.183], [5.04, 7.563, 16.22], [10.04, 5.991, 24.704], [5.38, 6.008, 19.346], [6.551, 9.534, 21.094], [5.114, 4.24, 22.89], [2.389, 0.739, 22.691], [9.313, 4.185, 18.751], [0.979, 5.992, 23.179], [2.348, 9.495, 24.651], [3.641, 4.239, 24.279], [7.599, 2.494, 24.661], [7.642, 4.237, 22.698], [9.002, 2.504, 20.817], [2.795, 3.543, 17.142], [2.678, 7.547, 20.605], [7.641, 0.746, 22.698], [1.126, 2.645, 20.998], [7.64, 7.741, 22.697], [4.789, 9.49, 24.702], [3.642, 0.739, 24.276], [6.485, 2.449, 20.987], [6.228, 5.99, 23.18], [0.631, 8.097, 14.203], [3.643, 7.739, 24.28], [7.598, 9.494, 24.651], [3.808, 9.436, 20.806], [2.391, 4.243, 22.692], [1.396, 5.927, 21.066], [8.893, 7.74, 24.281], [10.042, 2.49, 24.702], [10.362, 0.74, 22.887], [3.864, 5.814, 20.772], [1.783, 2.535, 18.634], [4.789, 2.488, 24.705], [9.428, 5.486, 13.532], [9.568, 0.833, 18.899], [8.0, 0.663, 20.614], [7.599, 5.992, 24.653], [2.58, 9.637, 15.518], [1.901, 5.05, 18.355], [2.391, 7.741, 22.696], [0.978, 9.491, 23.177], [8.894, 0.74, 24.281], [5.549, 2.467, 19.04], [2.183, 1.851, 15.883], [5.596, 10.1, 13.86], [4.928, 9.362, 17.24], [6.805, 10.427, 12.582], [8.414, 5.772, 17.14], [7.213, 7.982, 11.983], [0.322, 0.182, 14.936], [1.245, 9.521, 20.912], [4.175, 4.236, 18.731], [4.246, 9.76, 13.123], [6.736, 0.56, 19.073], [3.183, 4.651, 15.534], [7.574, 6.564, 13.644], [8.818, 3.464, 13.684], [0.177, 2.779, 14.504], [6.129, 2.214, 15.586], [7.444, 1.847, 14.643], [2.118, 6.735, 12.492], [5.366, 3.555, 14.789], [2.013, 1.3, 13.181], [9.146, 7.702, 18.632], [3.917, 4.866, 12.949], [2.603, 0.741, 20.426], [9.103, 9.442, 20.635], [0.017, 9.302, 18.791], [1.865, 10.386, 18.297], [5.09, 0.749, 15.237]]}, "structure_after_r2SCAN": {"cell_angstrom": [10.5, 10.5, 30.0], "elements": "Si O O O O O O O O O Si O Si O O Si Si Si O O O O Si O O O O O Si O O Si O O O Si Si O O O O O O O O Si O Si O O Si Si Si O Si Si Si Si O O Si O O Si O O O Si O O Si O O O Hf Hf Hf O O Hf Hf O O O O Hf O O O Hf O O Hf O O O Hf O O Hf Hf Hf O Hf O O O O Hf O Hf O O O Hf Hf O O O O Hf O Hf O Hf O O O O Hf O O O O O O O Hf O O O O Hf Hf Pa O V O O Pa O O O O O O O Pa Pa O V O O O O O O Pa O Pa O O", "tags": "1011111110001011000010010010010011111100010010001011111110001100110001112112111111112222111212121212212112212222211121222121221212221121112112221111111111111111111111111111", "positions_angstrom": [[3.13, 5.667, 11.753], [1.604, 3.578, 8.705], [9.131, 1.593, 9.642], [0.228, 3.113, 11.051], [8.159, 7.12, 15.499], [8.097, 9.754, 10.02], [4.439, 7.539, 18.897], [4.006, 6.473, 10.67], [5.529, 9.397, 10.481], [5.848, 6.997, 9.068], [1.526, 3.075, 7.172], [8.261, 9.441, 5.44], [10.066, 1.637, 10.951], [1.726, 1.472, 7.106], [4.596, 2.154, 16.936], [1.211, 9.258, 15.182], [8.939, 3.014, 6.087], [4.393, 4.19, 7.114], [9.164, 0.213, 7.564], [5.529, 4.785, 6.055], [3.48, 0.646, 10.821], [5.599, 0.946, 6.269], [9.341, 0.075, 5.946], [3.438, 7.158, 16.175], [7.541, 5.536, 7.625], [2.897, 3.779, 6.508], [1.828, 9.358, 12.265], [0.413, 10.182, 5.684], [8.28, 0.438, 8.884], [4.552, 0.54, 18.764], [4.138, 5.215, 8.346], [7.196, 8.347, 6.073], [10.332, 7.591, 11.616], [8.273, 4.499, 15.336], [2.924, 8.928, 10.036], [2.126, 0.357, 11.743], [2.069, 8.294, 8.837], [5.491, 6.117, 14.467], [1.435, 9.415, 7.924], [3.192, 10.084, 6.036], [8.231, 4.339, 5.383], [7.062, 2.411, 16.882], [5.116, 2.912, 7.81], [6.744, 0.899, 8.599], [8.552, 6.918, 9.687], [7.1, 5.345, 6.065], [7.702, 2.66, 7.11], [7.386, 6.855, 8.569], [6.282, 8.591, 14.556], [7.171, 6.848, 5.385], [1.032, 4.142, 10.11], [4.308, 6.578, 9.096], [1.129, 7.948, 12.568], [9.226, 1.622, 12.308], [4.166, 9.972, 9.884], [4.506, 4.82, 14.342], [6.996, 9.326, 11.166], [1.708, 10.411, 6.668], [7.702, 8.119, 7.602], [9.097, 1.572, 5.295], [1.365, 1.544, 14.506], [-0.067, 5.302, 10.016], [4.488, 10.1, 8.265], [6.295, 1.896, 7.407], [0.753, 7.498, 9.245], [0.818, 0.636, 10.803], [5.653, 8.899, 6.09], [4.717, 10.113, 6.656], [10.487, 3.394, 6.598], [2.318, 4.565, 10.937], [10.1, 6.862, 10.168], [3.254, 7.425, 8.167], [5.145, 5.882, 24.5], [1.739, 7.555, 18.797], [2.873, 4.227, 20.205], [6.584, 9.385, 22.973], [10.669, 2.522, 19.115], [4.123, 2.434, 20.437], [6.94, 7.636, 18.978], [3.718, 0.215, 16.714], [5.659, 9.255, 19.19], [7.341, 4.555, 12.765], [10.592, 5.748, 16.375], [9.399, 5.9, 20.608], [2.704, 5.884, 24.449], [1.334, 2.384, 22.968], [10.396, 9.384, 24.5], [5.469, 0.635, 22.682], [6.861, 5.882, 20.86], [8.391, 4.258, 20.441], [7.086, 4.303, 18.871], [10.718, 7.634, 22.685], [1.786, 6.586, 17.026], [5.47, 7.633, 22.686], [6.211, 6.059, 17.126], [10.72, 4.135, 22.684], [8.347, 7.551, 20.406], [2.704, 2.384, 24.441], [0.749, 8.536, 16.577], [9.25, 4.133, 24.077], [6.587, 2.384, 22.978], [5.334, 7.494, 16.086], [10.396, 5.884, 24.5], [5.678, 5.901, 19.152], [6.894, 9.423, 20.877], [5.47, 4.133, 22.686], [2.745, 0.632, 22.486], [9.623, 4.061, 18.552], [1.335, 5.885, 22.974], [2.704, 9.388, 24.446], [3.998, 4.132, 24.074], [7.955, 2.387, 24.456], [7.998, 4.13, 22.493], [9.368, 2.415, 20.654], [3.089, 3.48, 16.98], [3.002, 7.459, 20.398], [7.997, 0.639, 22.493], [1.489, 2.497, 20.803], [7.996, 7.634, 22.492], [5.145, 9.383, 24.497], [3.998, 0.632, 24.071], [6.867, 2.343, 20.759], [6.584, 5.883, 22.976], [0.71, 8.125, 14.122], [3.999, 7.632, 24.075], [7.954, 9.387, 24.446], [4.147, 9.346, 20.604], [2.748, 4.136, 22.487], [1.728, 5.823, 20.856], [9.249, 7.633, 24.076], [10.398, 2.382, 24.497], [10.718, 0.633, 22.682], [4.186, 5.724, 20.576], [2.098, 2.493, 18.463], [5.145, 2.381, 24.5], [9.53, 5.549, 13.26], [9.906, 0.725, 18.755], [8.334, 0.576, 20.412], [7.955, 5.885, 24.448], [2.775, 9.631, 15.344], [2.228, 5.004, 18.152], [2.747, 7.634, 22.491], [1.334, 9.384, 22.972], [9.25, 0.633, 24.076], [5.869, 2.384, 18.826], [2.416, 1.838, 15.736], [5.779, 10.011, 13.728], [5.188, 9.306, 17.064], [6.922, 10.384, 12.426], [8.659, 5.702, 16.987], [7.292, 7.896, 11.88], [0.499, 0.195, 14.89], [1.575, 9.409, 20.7], [4.483, 4.144, 18.543], [4.419, 9.625, 13.03], [7.069, 0.477, 18.869], [3.273, 4.694, 15.396], [7.673, 6.479, 13.524], [9.053, 3.459, 13.472], [0.347, 2.802, 14.426], [6.286, 2.191, 15.398], [7.549, 1.932, 14.369], [2.166, 6.721, 12.486], [5.418, 3.507, 14.658], [2.118, 1.323, 13.063], [9.455, 7.553, 18.455], [3.996, 4.842, 12.819], [2.947, 0.655, 20.231], [9.423, 9.317, 20.442], [0.311, 9.171, 18.68], [2.193, 10.331, 18.172], [5.315, 0.672, 15.074]]}, "run_times": ["melt and quench of 2 cells with the learned potential PET-MAD, 64 runs (172 atoms): 1,989 to 6,439 s each on 4 vCPUs (AMD EPYC, Intel Xeon).", "r²SCAN relaxation, 128 runs (172 atoms): 423 to 2,079 s each on 16 vCPUs (AMD EPYC, Intel Xeon).", "HSE06 single point, 4 runs (172 atoms): 623 to 1,666 s each on 16 vCPUs (AMD EPYC, Intel Xeon)."]}